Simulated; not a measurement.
{"formula": "Cr2VO6", "space_group": "P4_2/mnm", "property": "band gap", "method": {"name": "HSE06, without phonons or spin–orbit coupling", "program": "dft", "known_error": "In our tests HSE06 and r²SCAN disagreed on which magnets are half-metals, as on Co₂MnSi and Co₂FeSi, and we have no test of one spin's gap against measurement."}, "notes": ["HSE06 exaggerates a metal's splitting of the spins, and can make a half-metal of one that really has no such gap, or no moments.", "The calculation keeps the crystal's symmetry, so it could miss a gap that needs orbitals or charges to order, or atoms to pair.", "The remaining notes are on the crystal's structure and ground state.", "r²SCAN+U can choose the wrong magnetic order, or give one to a crystal that really has none."], "caution": "The crystal's structure or ground state is in some doubt; see the notes after the results.", "structure": {"cell": {"a": 4.471, "c": 8.674}, "sites": [["Cr", "4e", 0, 0, 0.334], ["V", "2a", 0, 0, 0], ["O", "4f", 0.3019, 0.3019, 0], ["O", "8j", 0.3046, 0.3046, 0.3392]], "relaxed_in": "r²SCAN+U (U = 1 eV on Cr and 1 eV on V)", "starting_structure": "a calculated one from the Materials Project"}, "values": {"band_gap_eV": 0.0, "gap_of_one_spin_eV": 2.97, "sizes_of_the_largest_moments_within_atomic_spheres_μB": {"Cr": 2.11, "V": 0.34}}, "ground_state": {"method": "r²SCAN+U", "program": "dft", "energy_above_hull_meV_per_atom": 39, "band_gap_eV": 0.0, "magnetic_order": "ferromagnetic"}, "notes_on_the_results": {"notes": ["The valence and conduction bands overlap, by at least 0.36 eV.", "It is a half-metal in HSE06: the minority spin has a gap of 2.97 eV, with the Fermi level about 1.4 eV above the gap's lower edge.", "In r²SCAN+U it is a half-metal too.", "The remaining notes are on the crystal's structure and ground state.", "The crystal comes out as a metal with its U, which suits insulators: a U favours moments, and an order of charges or orbitals that would open a gap can be missed."]}, "run_times": {"this_property": ["HSE06 single point with band energies, 2 runs (18 atoms, 108 k-points, bands at 9 k-points, spin-polarised): 55 to 68 s each on 16 vCPUs.", "PBEsol+U single point, 6 runs (18 atoms, 18 k-points, spin-polarised): 12 to 22 s each on 4 vCPUs (Intel Xeon), summing to 96 s.", "PBEsol+U search for the lowest filling of the orbitals (18 atoms, 18 k-points, spin-polarised, light settings): 89 s on 4 vCPUs (Intel Xeon).", "Together these used 45 vCPU-minutes."]}}